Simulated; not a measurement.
{"formula": "NbAu2", "space_group": "P6/mmm", "property": "shifts of the vibrations at Γ with pressure", "method": {"name": "harmonic modes at Γ, from force constants by perturbation theory in r²SCAN, in cells with 2% less and more volume, with the shape and atoms relaxed", "program": "The DFT code, with our own scripts for the modes and their slopes", "known_error": "In our only test on a metal, Sb, the slope was nearly twice the measured one, while in 14 insulators without moments, half of 62 measured slopes, all under 10 cm⁻¹ per GPa, were met within 0.4."}, "notes": ["A Grüneisen parameter is −d ln ν/d ln V, and a slope is that times the frequency over the bulk modulus, both at zero pressure and 0 K.", "In our tests, two codes' Grüneisen parameters differed by up to 0.15 for lines above 170 cm⁻¹, and mostly by up to 0.4 for those from 90 to 150, and none under 90 was compared. For a line near 90 cm⁻¹ that pressure softens fast, they were −5.9 and −4.4.", "The k-points can move a metal's low modes far: in our tests a denser mesh raised one by half in one metal, and made a large imaginary one real in another.", "The values leave out spin–orbit coupling."], "caution": "Some of these results are doubtful; see the notes after them.", "structure": {"cell": {"a": 4.662, "c": 2.743}, "sites": [["Nb", "1a", 0, 0, 0], ["Au", "2d", "1/3", "2/3", 0.5]], "relaxed_in": "r²SCAN", "starting_structure": "a measured one from the Crystallography Open Database"}, "values": {"highest_mode_slope_cm-1_per_GPa": 2.0, "highest_mode_gruneisen_parameter": 2.28, "least_gruneisen_parameter_of_modes_from_50_cm-1": 0.6, "modes": [{"frequency_cm-1": 58, "symmetry": "B1g", "allowed_in": "neither Raman nor infrared", "gruneisen_parameter": 0.6, "slope_cm-1_per_GPa": 0.2, "kinetic_energy_and_motion": "Au 100%"}, {"frequency_cm-1": 103, "symmetry": "A2u", "allowed_in": "infrared", "gruneisen_parameter": 3.3, "slope_cm-1_per_GPa": 1.7, "kinetic_energy_and_motion": "Nb 81%, Au 19%"}, {"frequency_cm-1": 149, "symmetry": "E1u", "allowed_in": "infrared", "gruneisen_parameter": 3.2, "slope_cm-1_per_GPa": 2.4, "kinetic_energy_and_motion": "Nb 81%, Au 19%"}, {"frequency_cm-1": 171, "symmetry": "E2g", "allowed_in": "Raman", "gruneisen_parameter": 2.28, "slope_cm-1_per_GPa": 2.0, "kinetic_energy_and_motion": "Au 100%"}], "bulk_modulus_GPa": 196, "percent_change_of_axes_for_1_percent_of_volume": {"a": 0.34, "c": 0.33}}, "ground_state": {"method": "r²SCAN", "program": "dft", "energy_above_hull_meV_per_atom": 0, "magnetic_order": "none"}, "notes_on_the_results": {"notes": ["If it's really a metal, free electrons largely hide the infrared lines.", "In its harmonic spectrum, by frozen waves, a mode at Γ or on the zone's boundary is too soft, beside the calculation's noise, to be sure of its frequency or that it's real.", "The remaining notes are on the crystal's structure and ground state.", "Learned potentials relaxed some other structures of this formula and put them higher, and DFT didn't calculate them, so one may still be lower."]}, "run_times": {"this_property": ["r²SCAN relaxation in a fixed cell, 4 runs (3 atoms, 4,704 k-points, 1 step): 8 to 18 s each on 4 vCPUs, summing to 59 s.", "r²SCAN relaxation in a fixed cell (3 atoms, 4,704 k-points, 1 step): 5 s on 16 vCPUs (AMD EPYC).", "r²SCAN DFPT Γ-point phonons with their ground state, 3 runs (3 atoms, 4,704 k-points): 1.9 to 2.3 min each on 16 vCPUs, summing to 6.3 min.", "Together these used 1.8 vCPU-hours."]}}